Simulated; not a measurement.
{"formula": "C15H10Br4N2", "space_group": "P-1", "property": "orbital make-up of the electronic states", "method": {"name": "r²SCAN+rVV10, with Löwdin's projections of the states", "program": "our DFT code", "known_error": "In our tests on 61 crystals, our DFT code and VASP agreed within 0.05 eV on a centre and 1 point on a share nine times in ten, but another choice of orbitals often changes a share by 10 to 60% of itself, and typically moves a centre by 0.1 eV, or by 0.3 for an early metal's d and 0.7 for a metal's p."}, "notes": ["Our DFT code projects the states on free atoms' orbitals, made orthogonal by Löwdin's method, and our own script averages over energy, so counts and shares are approximate.", "A shell's centre is the mean energy of the middle 80% of its filled states, over all its element's atoms, and its marks are the means around their 10% and 90% points. Its count includes its share of the bonds, so a formally empty shell has one too.", "What a shell has below the lowest energy that is counted, as in the 2s bands of N, O and F, is left out, so its count can be short.", "Energies are from the valence-band top, and states are counted down to −12 eV. A shell may have gaps between its marks, so its centre is a mean and needn't be a level. Weight in a distant band can pull a mark far out, and the centre too.", "The shares of the highest filled and the lowest empty state are means over any states that are degenerate with them. Those within 0.3 eV can differ, since a flatter band nearby can outweigh that state.", "The rest of the states lies in shells that aren't named, such as most elements' outer s, or in no orbital, as between the atoms.", "These states are calculated without spin–orbit coupling, which would split Br 4p.", "The remaining notes are on the crystal's structure and ground state.", "In a crystal of molecules, the gap in r²SCAN+rVV10 was typically 35 to 45% narrower than by G₀W₀ in our tests."], "values": {"filled_shells": {"C 2p": {"electrons_per_atom": 2.7, "centre_eV": -5.25, "lower_mark_eV": -9.6, "upper_mark_eV": -1.4}, "H 1s": {"electrons_per_atom": 0.7, "centre_eV": -5.63, "lower_mark_eV": -9.5, "upper_mark_eV": -3.5}, "N 2p": {"electrons_per_atom": 2.9, "centre_eV": -6.5, "lower_mark_eV": -8.4, "upper_mark_eV": -1.6}, "Br 4p": {"electrons_per_atom": 5.0, "centre_eV": -2.93, "lower_mark_eV": -6.1, "upper_mark_eV": -1.3}}, "shares_within_0.3_eV_of_the_valence_band_top_percent": {"C 2p": 65, "N 2p": 27, "Br 4p": 4, "H 1s": 2, "the rest": 2}, "shares_within_0.3_eV_of_the_conduction_band_bottom_percent": {"N 2p": 76, "C 2p": 14, "Br 4p": 3, "H 1s": 1, "the rest": 6}, "shares_of_the_highest_filled_state_percent": {"C 2p": 66, "N 2p": 27, "Br 4p": 4, "H 1s": 2, "the rest": 2}, "shares_of_the_lowest_empty_state_percent": {"N 2p": 72, "C 2p": 16, "Br 4p": 4, "H 1s": 1, "the rest": 7}}, "structure": {"cell": {"a": 8.195, "b": 8.548, "c": 12.178, "alpha": 78.08, "beta": 82.19, "gamma": 71.23}, "sites": [["C", "2i", 0.0328, 0.2694, 0.4756], ["C", "2i", 0.04, 0.326, 0.6605], ["C", "2i", 0.0518, 0.6889, 0.4223], ["C", "2i", 0.0637, 0.7512, 0.6138], ["C", "2i", 0.2103, 0.2444, 0.4591], ["C", "2i", 0.2201, 0.2951, 0.6488], ["C", "2i", 0.2277, 0.9694, 0.2025], ["C", "2i", 0.2541, 0.22, 0.0605], ["C", "2i", 0.2568, 0.0527, 0.084], ["C", "2i", 0.273, 0.2989, 0.9505], ["C", "2i", 0.2841, 0.9665, 0.9945], ["C", "2i", 0.3001, 0.2545, 0.5445], ["C", "2i", 0.3009, 0.2165, 0.8577], ["C", "2i", 0.3077, 0.0465, 0.8851], ["C", "2i", 0.316, 0.3013, 0.7406], ["H", "2i", -0.0043, 0.2798, 0.3022], ["H", "2i", 0.0893, -0.0076, 0.226], ["H", "2i", 0.0656, 0.8812, 0.603], ["H", "2i", 0.1976, 0.6718, 0.6102], ["H", "2i", 0.1908, 0.663, 0.4081], ["H", "2i", 0.234, 0.2898, 0.1285], ["H", "2i", 0.2861, 0.834, 0.2126], ["H", "2i", 0.28, 0.214, 0.3802], ["H", "2i", 0.2904, 0.8353, 0.0105], ["H", "2i", 0.2808, 1.017, 0.2615], ["N", "2i", 0.4212, 0.3923, 0.7154], ["N", "2i", 0.4877, 0.5282, 0.3076], ["Br", "2i", 0.0871, 0.6041, 0.2063], ["Br", "2i", 0.2499, 0.5317, 0.9272], ["Br", "2i", 0.3564, 0.9129, 0.7706], ["Br", "2i", 0.4561, 0.8017, 0.4819]], "relaxed_in": "r²SCAN+rVV10", "starting_structure": "a measured one from the Crystallography Open Database"}, "ground_state": {"method": "r²SCAN+rVV10", "program": "our DFT code", "energy_above_hull_meV_per_atom": 356, "magnetic_order": "none"}, "run_times": {"this_property": ["Our DFT code, r²SCAN+rVV10 single point with density of states (62 atoms, 48 k-points, 245-point k-mesh for the density of states): 8.2 min on 16 vCPUs (Intel Xeon)."]}}